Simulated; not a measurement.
{"material": "amorphous SiO₂/largely crystalline HfO₂ with an oxide layer of 75% Lu and 25% Nb", "family": "dipole layers between amorphous silica and largely crystalline hafnia", "design": {"dopant": "Lu", "codopant": "Nb", "share": 25}, "added_cations_1e14_per_cm2": {"Lu": 5.44, "Nb": 1.81}, "method": "Learned potentials made this structure. NEP89 quenched the two films, and PET-MAD relaxed them, and then, with every mass set to 25 u, melted the middle of the stack at 5000 K, held it at 3200 K for 4.5 ps, cooled it to 1400 K in 9 ps and then to 100 K, and relaxed it. r²SCAN at 500 eV (PAW, Γ point, dipole correction) then relaxed it for up to 12 steps, towards 0.12 eV/Å. Atoms tagged 0 stayed where the potentials put them, and those tagged 2 moved as one body. The undoped stacks' and crystalline oxides' values were calculated beforehand in the DFT code, with the same PAW files. A threshold shift is the vacuum step of a blank, which is the same stack with a layer of HfO₂, less this stack's.", "check_against_measurements": "This method missed its check: for six elements, differences between mean shifts were 0.32 V off, where 0.25 was allowed and predicting no change gives 0.44. That supports a large change's direction, and not its size. The other quantities are unchecked. No measured shift was compared for Lu. No measured shift was compared for Nb.", "limits": "There is no silicon channel, gate metal or fixed charge, and the layer was put at the interface by hand. The potentials have no explicit long-range electrostatics. PET-MAD's energies favour large dipoles more than r²SCAN's do, so it probably exaggerates differences between layers. The slab's free faces can set its gap. The melt's height is fixed by an assumed volume for each oxide, which the added thickness mostly repeats.", "note": "This is one small glass. Its step scatters from glass to glass by 0.6 to 1.2 V, depending on the layer, so only the mean of many is a prediction. A state's shares are as the DFT code divides it among the atoms, and another division would give other shares.", "zero_of_the_shifts": "The blank only adds HfO₂ to HfO₂, which should shift nothing, yet its vacuum step lies 0.26 ± 0.05 V from that of the stack with no layer, for an unknown cause. So the zero of these shifts is unsure by about that much, and those from the blank were mostly more negative than the measured ones. This layer's mean shift is negative from the blank and positive from the stack with no layer, so the calculation doesn't show which way it moves a threshold.", "threshold_shift_of_all_cells_V": {"mean": -0.088, "standard_error": 0.078, "cells": 126, "mean_from_the_stack_with_no_layer": 0.186}, "r2SCAN": {"vacuum_step_hafnia_less_silica_eV": -1.464, "slab_gap_eV": 3.422, "highest_filled_state_shares": {"O": 0.91, "Si": 0.03, "Hf": 0.0, "Lu": 0.06, "Nb": 0.0}, "lowest_empty_state_shares": {"O": 0.34, "Si": 0.0, "Hf": 0.06, "Lu": 0.03, "Nb": 0.57}, "threshold_shift_V": -0.163, "largest_force_left_eV_per_angstrom": 0.103, "dopants": {"Lu": {"effective_coordination_number": 5.2, "oxygen_bond_angstrom": 2.179, "share_of_its_oxygens_on_Si": 0.36, "share_of_its_oxygens_on_Hf": 0.68}, "Nb": {"effective_coordination_number": 4.54, "oxygen_bond_angstrom": 1.908, "share_of_its_oxygens_on_Si": 0.0, "share_of_its_oxygens_on_Hf": 0.89}}, "Si_O_Si_bridges": 43, "oxygens_on_one_Si": 10, "O_O_bonds": 0}, "structure_from_the_learned_potentials": {"cell_angstrom": [10.5, 10.5, 29.0], "elements": "O O O Si O Si Si Si O O O O O O Si O Si Si O O O O O O Si O Si O O Si Si Si O Si O O O Si Si O O O O O O O O Si O O O Si O Si O O O O O O Si O Si O Si O Si O Si O Si O O O O O O O Hf O O O O O O Hf Hf Hf O Hf O Hf O O Hf O O O O O O O O O O Hf O O Hf O O O O Hf O Hf Hf O O O O Hf O Hf O O Hf O O O Hf Hf O O Hf Hf Hf Hf O Hf Hf O O Hf O O O Lu O Lu O Lu O Lu Lu O Lu O O O O Nb O Nb O O", "tags": "1010001111111110011110001100010101011111001110111010111000000010011100001121121121221222111112221212112112221122111122222121122111112122222122211111111111111111111111", "positions_angstrom": [[5.265, 7.663, 11.495], [4.009, 0.845, 5.703], [9.842, 9.989, 13.397], [4.506, 9.771, 5.818], [3.148, 3.468, 6.17], [2.521, 4.906, 6.766], [3.738, 5.033, 9.668], [9.31, 2.935, 9.189], [2.897, 5.41, 15.53], [0.803, 5.36, 10.087], [7.96, 0.62, 11.875], [3.966, 7.064, 13.717], [3.168, 6.371, 10.406], [9.392, 6.612, 12.396], [5.203, 2.636, 12.071], [4.399, 2.02, 8.063], [7.486, 9.611, 6.009], [4.707, 1.173, 9.477], [4.503, 3.933, 12.715], [3.342, 0.672, 10.272], [10.364, 6.172, 18.607], [7.993, 0.663, 5.868], [10.472, 0.589, 6.252], [8.596, 8.468, 5.595], [4.506, 8.298, 12.791], [7.448, 6.688, 10.646], [9.773, 7.464, 6.151], [3.448, 8.718, 5.106], [9.188, 4.302, 8.28], [3.214, 0.452, 11.882], [3.411, 1.947, 6.765], [8.502, 7.616, 11.452], [0.634, 7.739, 5.261], [8.266, 10.104, 13.114], [2.069, 1.305, 7.423], [3.281, 9.278, 12.169], [1.354, 6.924, 12.158], [0.248, 6.282, 13.23], [1.309, 3.832, 10.52], [8.386, 2.879, 10.501], [2.666, 6.396, 6.058], [0.243, 10.16, 8.648], [9.335, 8.421, 10.278], [2.905, 3.725, 10.133], [1.242, 3.716, 12.086], [9.349, 5.873, 6.078], [5.652, 10.289, 9.423], [1.61, 6.671, 10.56], [1.273, 8.017, 9.764], [8.902, 1.745, 8.146], [1.771, 0.762, 12.556], [9.834, 4.478, 6.791], [5.307, 5.242, 10.05], [8.128, 2.235, 11.995], [0.373, 2.818, 9.666], [1.863, 9.152, 6.947], [10.144, 7.732, 7.727], [6.03, 9.548, 5.236], [9.42, 3.087, 5.986], [0.948, 4.583, 6.94], [9.185, 1.55, 6.546], [3.348, 5.159, 8.124], [5.878, 6.757, 10.276], [7.209, 9.273, 7.572], [2.166, 7.961, 5.832], [5.347, 2.308, 10.457], [10.426, 8.608, 9.074], [9.262, 2.539, 13.052], [1.078, 0.036, 7.308], [4.611, 9.432, 7.415], [5.838, 8.989, 8.37], [5.655, 7.423, 8.758], [9.365, 7.342, 16.337], [3.254, 0.652, 19.794], [1.717, 4.276, 23.841], [0.722, 7.303, 14.441], [8.182, 8.004, 18.584], [4.156, 0.766, 23.891], [0.203, 5.889, 16.057], [1.351, 7.279, 17.065], [1.752, 2.529, 21.885], [4.767, 3.652, 16.255], [1.716, 0.776, 23.838], [6.968, 7.77, 23.842], [5.929, 0.687, 20.262], [5.593, 4.27, 22.368], [0.345, 4.272, 22.366], [8.262, 6.019, 23.466], [10.372, 2.29, 18.426], [7.36, 2.163, 19.866], [4.186, 0.349, 16.341], [4.623, 6.807, 18.823], [8.746, 4.895, 16.934], [4.158, 4.268, 23.892], [5.593, 0.768, 22.369], [9.406, 0.771, 23.894], [6.198, 10.036, 17.816], [1.754, 9.52, 21.884], [3.011, 7.759, 19.786], [9.409, 4.27, 23.891], [0.223, 1.364, 15.861], [2.388, 2.525, 15.185], [9.725, 2.523, 22.076], [2.779, 2.224, 17.783], [1.42, 9.896, 17.885], [8.26, 9.518, 23.467], [9.73, 9.524, 22.078], [4.476, 2.518, 22.078], [2.159, 0.566, 16.325], [7.87, 2.23, 16.855], [7.003, 6.021, 21.882], [9.728, 6.021, 22.072], [5.731, 7.962, 20.12], [6.657, 3.961, 17.037], [6.258, 5.67, 18.142], [10.221, 8.287, 17.989], [8.258, 2.52, 23.469], [4.478, 9.517, 22.076], [7.004, 9.515, 21.885], [6.968, 4.272, 23.838], [1.718, 7.769, 23.835], [5.983, 9.88, 15.58], [1.754, 6.017, 21.879], [1.62, 6.204, 19.699], [0.645, 0.599, 20.333], [4.478, 6.018, 22.075], [0.342, 0.774, 22.368], [8.384, 0.614, 19.247], [3.191, 5.31, 18.822], [6.661, 8.108, 15.789], [2.041, 9.608, 19.858], [7.05, 9.433, 19.509], [9.41, 7.769, 23.888], [9.311, 9.877, 17.106], [0.345, 7.77, 22.363], [5.596, 7.768, 22.369], [3.009, 6.018, 23.464], [3.008, 2.52, 23.467], [4.158, 7.768, 23.892], [9.798, 4.26, 18.597], [3.01, 9.517, 23.466], [7.002, 2.519, 21.886], [6.965, 0.769, 23.838], [7.511, 6.806, 16.869], [0.143, 4.962, 14.178], [2.138, 9.582, 15.041], [7.48, 0.048, 14.48], [4.796, 5.134, 14.355], [4.342, 7.728, 17.187], [1.176, 9.199, 13.224], [1.005, 4.289, 17.071], [1.708, 2.266, 19.716], [8.202, 3.932, 19.622], [4.726, 1.053, 18.356], [2.932, 7.648, 15.68], [5.906, 2.807, 18.637], [0.686, 2.481, 13.596], [7.799, 8.65, 12.467], [4.396, 1.291, 12.61], [6.605, 5.346, 15.524], [0.735, 4.289, 20.172], [9.39, 1.191, 17.195], [5.141, 9.293, 13.877], [2.819, 3.732, 16.494], [6.726, 2.792, 12.595], [0.488, 8.084, 20.023]]}, "structure_after_r2SCAN": {"cell_angstrom": [10.5, 10.5, 29.0], "elements": "O O O Si O Si Si Si O O O O O O Si O Si Si O O O O O O Si O Si O O Si Si Si O Si O O O Si Si O O O O O O O O Si O O O Si O Si O O O O O O Si O Si O Si O Si O Si O Si O O O O O O O Hf O O O O O O Hf Hf Hf O Hf O Hf O O Hf O O O O O O O O O O Hf O O Hf O O O O Hf O Hf Hf O O O O Hf O Hf O O Hf O O O Hf Hf O O Hf Hf Hf Hf O Hf Hf O O Hf O O O Lu O Lu O Lu O Lu Lu O Lu O O O O Nb O Nb O O", "tags": "1010001111111110011110001100010101011111001110111010111000000010011100001121121121221222111112221212112112221122111122222121122111112122222122211111111111111111111111", "positions_angstrom": [[5.356, 7.54, 11.415], [4.009, 0.845, 5.703], [9.853, 9.857, 13.214], [4.506, 9.771, 5.818], [3.148, 3.468, 6.17], [2.521, 4.906, 6.766], [3.799, 4.95, 9.642], [9.308, 2.934, 9.174], [2.876, 5.272, 15.292], [0.887, 5.313, 9.878], [7.999, 0.561, 11.706], [3.912, 6.965, 13.511], [3.234, 6.269, 10.423], [9.377, 6.511, 12.372], [5.217, 2.525, 12.0], [4.399, 2.02, 8.063], [7.486, 9.611, 6.009], [4.726, 1.139, 9.425], [4.494, 3.85, 12.54], [3.338, 0.639, 10.156], [10.349, 5.946, 18.289], [7.993, 0.663, 5.868], [10.472, 0.589, 6.252], [8.596, 8.468, 5.595], [4.501, 8.194, 12.618], [7.539, 6.602, 10.51], [9.773, 7.464, 6.151], [3.448, 8.718, 5.106], [9.188, 4.302, 8.28], [3.222, 0.359, 11.75], [3.411, 1.947, 6.765], [8.552, 7.52, 11.379], [0.634, 7.739, 5.261], [8.288, 10.021, 12.929], [2.069, 1.305, 7.423], [3.31, 9.18, 11.959], [1.293, 6.854, 11.971], [0.286, 6.136, 13.088], [1.347, 3.795, 10.389], [8.389, 2.909, 10.489], [2.666, 6.396, 6.058], [0.243, 10.16, 8.648], [9.493, 8.336, 10.302], [2.949, 3.632, 10.053], [1.223, 3.744, 11.956], [9.349, 5.873, 6.078], [5.672, 10.266, 9.422], [1.678, 6.61, 10.407], [1.409, 7.979, 9.618], [8.902, 1.745, 8.146], [1.764, 0.652, 12.386], [9.834, 4.478, 6.791], [5.382, 5.156, 9.95], [8.131, 2.168, 11.933], [0.382, 2.768, 9.596], [1.863, 9.152, 6.947], [10.144, 7.732, 7.727], [6.03, 9.548, 5.236], [9.42, 3.087, 5.986], [0.948, 4.583, 6.94], [9.185, 1.55, 6.546], [3.348, 5.159, 8.124], [5.958, 6.666, 10.187], [7.209, 9.273, 7.572], [2.166, 7.961, 5.832], [5.398, 2.247, 10.399], [10.506, 8.59, 9.051], [9.266, 2.44, 12.996], [1.078, 0.036, 7.308], [4.611, 9.432, 7.415], [5.838, 8.989, 8.37], [5.655, 7.423, 8.758], [9.517, 7.107, 16.058], [3.375, 0.399, 19.47], [1.871, 4.009, 23.438], [0.864, 7.119, 14.288], [8.283, 7.807, 18.243], [4.31, 0.5, 23.488], [0.352, 5.646, 15.872], [1.515, 7.012, 16.988], [1.906, 2.262, 21.482], [4.872, 3.558, 15.931], [1.87, 0.509, 23.435], [7.123, 7.504, 23.439], [6.061, 0.456, 19.884], [5.748, 4.003, 21.965], [0.499, 4.006, 21.963], [8.416, 5.752, 23.063], [10.402, 2.054, 18.097], [7.49, 1.907, 19.464], [4.263, 0.146, 16.05], [4.766, 6.551, 18.429], [8.846, 4.628, 16.604], [4.313, 4.002, 23.489], [5.747, 0.501, 21.966], [9.56, 0.505, 23.491], [6.265, 9.792, 17.504], [1.908, 9.254, 21.481], [3.145, 7.484, 19.363], [9.563, 4.004, 23.488], [0.3, 1.214, 15.524], [2.489, 2.41, 14.965], [9.879, 2.257, 21.673], [2.93, 2.029, 17.489], [1.541, 9.725, 17.517], [8.414, 9.252, 23.064], [9.884, 9.257, 21.675], [4.631, 2.252, 21.675], [2.266, 0.448, 15.989], [7.931, 1.982, 16.545], [7.158, 5.755, 21.479], [9.882, 5.754, 21.669], [5.853, 7.689, 19.738], [6.796, 3.759, 16.676], [6.417, 5.454, 17.792], [10.267, 8.089, 17.704], [8.413, 2.254, 23.066], [4.632, 9.251, 21.673], [7.159, 9.248, 21.482], [7.122, 4.006, 23.435], [1.872, 7.503, 23.432], [6.081, 9.675, 15.357], [1.909, 5.751, 21.476], [1.729, 5.968, 19.177], [0.754, 0.307, 19.931], [4.633, 5.752, 21.672], [0.497, 0.508, 21.965], [8.505, 0.33, 18.863], [3.344, 5.03, 18.326], [6.9, 7.946, 15.388], [2.184, 9.351, 19.462], [7.146, 9.189, 19.184], [9.564, 7.502, 23.485], [9.426, 9.64, 16.692], [0.5, 7.503, 21.96], [5.751, 7.501, 21.966], [3.164, 5.751, 23.061], [3.162, 2.254, 23.064], [4.312, 7.501, 23.489], [9.851, 4.026, 18.305], [3.164, 9.25, 23.063], [7.156, 2.252, 21.482], [7.12, 0.503, 23.435], [7.635, 6.595, 16.474], [0.164, 4.798, 14.011], [2.181, 9.446, 14.747], [7.514, -0.008, 14.287], [4.845, 5.071, 14.139], [4.557, 7.471, 16.774], [1.164, 9.051, 12.974], [1.126, 4.066, 16.901], [1.769, 2.006, 19.328], [8.286, 3.697, 19.351], [4.825, 0.863, 18.037], [2.94, 7.546, 15.447], [6.025, 2.608, 18.278], [0.727, 2.389, 13.434], [7.784, 8.574, 12.316], [4.385, 1.19, 12.514], [6.735, 5.182, 15.179], [0.877, 4.058, 19.776], [9.461, 0.946, 16.837], [5.151, 9.163, 13.696], [2.96, 3.62, 16.289], [6.719, 2.659, 12.58], [0.626, 7.826, 19.661]]}, "run_times": ["melt and quench of 2 cells with the learned potential PET-MAD, 64 runs (166 atoms): 3,004 to 6,030 s each on 4 vCPUs (AMD EPYC).", "r²SCAN relaxation, 127 runs (166 atoms): 113 to 1,209 s each on 16 vCPUs (AMD EPYC, Intel Xeon).", "HSE06 single point, 4 runs (166 atoms): 428 to 587 s each on 16 vCPUs (AMD EPYC)."]}